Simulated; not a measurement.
{"formula": "Ba2Sr3Sn4", "space_group": "P2_1/c", "property": "electric field gradients and quadrupole couplings", "method": {"name": "r²SCAN", "program": "dft", "known_error": "In our tests on 74 crystals, none a known magnet or with a U, 83 quadrupole couplings lay typically 10% from the measured ones, but small ones can be far off, and in four salts with nearly degenerate d orbitals Fe's Mössbauer splittings were mostly 1.6 to 3 times too large."}, "notes": ["The gradients are for atoms at rest. Vzz is the tensor's principal value of largest size. A coupling is the size of eQVzz/h, for the isotope's tabulated quadrupole moment Q (Stone, IAEA, INDC(NDS)-0833, 2021). A site's number counts its element's sites in the structure's order.", "Spin–orbit coupling is left out, which can move the gradients at and beside Sn. In our tests it moved some heavy elements' by next to nothing, and Bi's in Bi₂Se₃ by over half.", "The gradients are those of the magnetic state, whose order, uneven filling of the orbitals or slight distortion can give a site a gradient or an asymmetry that the structure's symmetry forbids. Where it makes a site's atoms differ, the largest is given. An NQR line leaves out the hyperfine field of that order, which would split it."], "caution": "Some of these results are doubtful; see the notes after them.", "structure": {"cell": {"a": 9.233, "b": 9.032, "c": 8.66, "beta": 106.04}, "sites": [["Ba", "4e", 0.3039, 0.1757, 0.4232], ["Sr", "2a", 0, 0, 0], ["Sr", "4e", 0.2549, 0.6773, 0.2499], ["Sn", "4e", -0.0001, 0.1157, 0.6158], ["Sn", "4e", 0.4253, 0.5287, 0.6248]], "relaxed_in": "r²SCAN", "starting_structure": "a calculated one from the Alexandria database"}, "values": {"sites": {"Ba": {"Vzz_1e21_V_per_m2": 7.51, "asymmetry": 0.61, "Vzz_axis": "towards a neighbouring Sn", "isotope": "137Ba", "quadrupole_coupling_size_MHz": 42.8, "highest_NQR_line_MHz": 22.7}, "Sr1": {"Vzz_1e21_V_per_m2": -1.99, "asymmetry": 0.54, "isotope": "87Sr", "quadrupole_coupling_size_MHz": 14.7, "highest_NQR_line_MHz": 2.39}, "Sr2": {"Vzz_1e21_V_per_m2": -2.61, "asymmetry": 0.23, "isotope": "87Sr", "quadrupole_coupling_size_MHz": 19.2, "highest_NQR_line_MHz": 3.19}, "Sn1": {"Vzz_1e21_V_per_m2": 10.7, "asymmetry": 0.51}, "Sn2": {"Vzz_1e21_V_per_m2": 8.88, "asymmetry": 0.62}}}, "ground_state": {"method": "r²SCAN", "program": "dft", "energy_above_hull_meV_per_atom": 24, "magnetic_order": "ferromagnetic", "kind_of_order_is_decided_in_this_method": false}, "notes_on_the_results": {"notes": ["At Sr1, Sr2, Sn1 and Sn2, a coarser mesh of k-points may change the gradient by up to a quarter, or by 0.04 × 10²¹ V/m² where it is small.", "The remaining notes are on the crystal's structure and ground state.", "The magnetic order is undecided, since the lowest states are too close to rank with confidence. DFT often gives a metal weak moments that the real one lacks, so this one's may not be real."]}, "run_times": {"this_property": ["r²SCAN single point with electric field gradients, 2 runs (18 atoms, spin-polarised): 3.5 min (150 k-points) and 6.7 min (280 k-points) on 16 vCPUs (Intel Xeon)."]}}